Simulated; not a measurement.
{"material": "amorphous Ge₃₅Sb₃₂Te₃₃", "nominal_atomic_percent": {"Ge": 35.0, "Sb": 32.0, "Te": 33.0}, "how_its_cells_were_made": "A learned potential (a NEP) cooled 6 melts of about 100 atoms (starting temperature 1200 K) at 0.7 K/ps, under 0.3 GPa, and another, PET-MAD, annealed them. VASP, in r²SCAN+rVV10 without spin, then relaxed each glass's atoms and volume at 0 K. The melts were cooled under a load, which was chosen to bring six trial glasses near their measured densities. So fast a quench leaves more disorder than a real glass has, and the composition may really crystallise or unmix.", "cell": "Number 2 of 6. One cell's values scatter about the glass's.", "atoms_in_the_cell": {"Ge": 35, "Sb": 32, "Te": 33}, "structure": {"method": "A learned potential's quench, last relaxed in r²SCAN+rVV10 by our DFT code.", "cubic_cell_side_angstrom": 14.496, "positions_angstrom": {"Ge": [[4.46, 1.98, 6.92], [11.58, 9.81, 4.95], [10.18, 9.06, 7.82], [8.79, 9.16, 11.04], [12.13, 10.68, 8.37], [13.08, 1.49, 13.19], [0.95, 1.93, 12.67], [14.36, 11.73, 3.53], [8.01, 9.74, 8.76], [2.34, 7.23, 1.22], [2.45, 0.52, 14.16], [11.64, 3.55, 13.71], [13.55, 8.53, 5.82], [10.9, 12.17, 5.51], [3.09, 14.37, 6.58], [8.0, 3.02, 1.09], [7.62, 10.12, 4.39], [5.64, 8.86, 8.25], [7.48, 13.56, 0.64], [3.66, 6.82, 4.95], [8.78, 12.28, 4.29], [9.65, 6.82, 11.33], [6.29, 1.29, 0.44], [3.24, 7.46, 11.44], [4.4, 3.23, 11.51], [6.77, 6.55, 3.22], [5.65, 4.33, 9.58], [2.69, 10.97, 8.27], [12.66, 13.4, 4.34], [12.45, 3.96, 1.73], [13.39, 1.01, 5.42], [13.5, 0.56, 0.95], [7.72, 3.58, 5.76], [14.45, 3.2, 8.67], [14.48, 5.11, 7.01]], "Sb": [[0.36, 7.39, 3.73], [3.95, 1.45, 1.78], [14.26, 7.5, 8.23], [6.41, 9.19, 2.24], [6.11, 13.41, 7.18], [2.1, 2.44, 10.23], [10.8, 13.02, 7.98], [11.3, 0.22, 2.5], [10.66, 3.04, 8.55], [11.06, 6.8, 9.01], [7.13, 10.16, 12.89], [0.94, 4.46, 13.65], [7.2, 14.43, 4.62], [9.7, 12.37, 1.76], [0.32, 8.98, 13.91], [4.06, 13.46, 12.7], [11.57, 2.85, 4.1], [11.03, 12.3, 13.22], [13.98, 11.74, 13.91], [1.01, 13.34, 1.26], [11.19, 10.38, 11.05], [3.79, 4.12, 13.93], [1.59, 5.05, 4.9], [5.95, 1.13, 12.2], [7.99, 4.63, 11.41], [12.16, 14.25, 11.36], [0.4, 13.16, 11.55], [13.02, 8.23, 11.73], [2.89, 9.39, 4.65], [5.27, 12.06, 0.6], [8.17, 12.4, 8.99], [2.61, 9.96, 12.31]], "Te": [[13.14, 0.98, 8.08], [9.43, 8.26, 5.29], [4.84, 10.9, 9.97], [3.5, 4.21, 7.89], [9.35, 2.12, 10.95], [5.65, 6.96, 10.37], [0.7, 10.6, 10.24], [9.84, 1.67, 14.39], [4.33, 6.95, 13.82], [11.19, 6.99, 13.44], [12.02, 4.97, 6.08], [2.84, 9.81, 1.83], [8.09, 12.9, 12.55], [12.76, 6.55, 1.99], [1.28, 5.77, 10.98], [5.36, 10.66, 5.67], [6.1, 6.59, 5.89], [4.37, 13.37, 3.0], [7.85, 5.25, 14.27], [2.63, 14.33, 9.23], [8.8, 5.31, 8.13], [0.29, 2.75, 1.91], [12.73, 4.1, 10.41], [12.32, 10.2, 2.46], [6.52, 1.47, 8.49], [2.56, 8.17, 7.92], [5.47, 2.68, 4.56], [1.45, 1.42, 5.06], [9.4, 1.37, 6.05], [8.92, 4.39, 3.35], [8.68, 9.23, 0.58], [4.22, 5.67, 2.62], [0.04, 10.98, 6.18]]}}, "density": {"method": "The volume that VASP's r²SCAN+rVV10 gave after the learned potential's quench.", "known_error": "It was about 4% under the measured density in 32 chalcogenide glasses and films.", "g_per_cm3": 5.81}, "thermal_conductivity": {"method": "Calculated by the harmonic theory of Allen and Feldman, in r²SCAN+rVV10 without spin, by our plane-wave PAW DFT code. That relaxed the cell's atoms again at its volume, to 0.003 eV/Å, and found its force constants by perturbation theory, at 300 eV and Γ. They were interpolated to 4×4×4 wavevectors. The long-ranged forces of the Born charges are left out in this cell, where the filled and empty levels at that k-point, which may be a defect's, lie within 0.5 eV, and the levels there are smeared by 0.05 eV. A mode's diffusivity sums its couplings to the others by the heat flux, and we gave that sum's delta function a Gaussian's standard deviation of 0.32 meV, which is four spacings of the lower half of the modes. The modes have Bose–Einstein statistics, and the structure is frozen at every temperature. Anharmonicity, the long free paths of sound waves, any electrons' heat and a film's interfaces are left out.", "known_error": "It usually reads low, and it failed its check on changes. For about 35 chalcogenide glasses and films at room temperature, it gave a median of about 0.75 of the measured value, and 0.6 to 1.15 for eight in ten. Most bulk selenides read about 0.7, as did Ge₂Sb₂Te₅, the best-measured film, while one laboratory's films and two Te-rich glasses mostly read high. It followed the changes among bulk Ge–Ga–Se glasses, but among like tellurides it did worse than assuming none. Other temperatures are unchecked, and many such glasses soften or crystallise below 600 K.", "at_300_k_w_per_m_k": 0.17, "along_x_y_and_z_at_300_k_w_per_m_k": [0.172, 0.163, 0.175], "by_temperature_w_per_m_k": {"100 K": 0.159, "150 K": 0.165, "200 K": 0.168, "250 K": 0.169, "300 K": 0.17, "400 K": 0.171, "500 K": 0.171, "600 K": 0.171}}, "run_times": ["r²SCAN+rVV10 relaxation, perturbation theory and Allen–Feldman sums in our DFT code (100 atoms): 996 s on 16 vCPUs (AMD EPYC)."]}